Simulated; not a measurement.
{"formula": "HgAl2Se4", "space_group": "I-4", "property": "doping limits", "method": {"name": "r²SCAN supercells of the charged native defects, at one k-point, corrected for their size, and set against HSE06's band edges", "program": "VASP 6.6.1, with our DFT code for the band edges and the permittivity, and pydefect 0.10.1 for the correction", "known_error": "Where two crystals' limits differed by 0.75 eV or more, the one with the lower value had reached the higher measured carrier density in 26 of 26 p-type pairs, mostly against three oxides, and 36 of 47 n-type ones, and in wide gaps the limits can be too hopeful by 0.7 eV or more."}, "notes": ["The limits are from vacancies of Hg, Al and Se; interstitial Hg, Al and Se; the antisites Se on Hg, Se on Al, Hg on Se, Al on Se, Al on Hg and Hg on Al. Net charges are in brackets, with any spin. With its electrons paired, each is taken at its usual charges, or, if it has none, at growing charges of both signs, up to one that is too great for it, and beyond 4 only as far as its ions' full charges lead. Unpaired electrons are tried where one of those states has a level for them. A listed state needn't be the defect's stable one anywhere in the gap, and at a high charge may include carriers that the host traps beside it. The supercell has 56 atoms, and its images lie 11.6 Å apart. There, at one mean-value k-point, away from Γ, VASP relaxed 53 defect structures with PBEsol, and then, with r²SCAN, each defect's best at each charge that it held. A relaxation stops, often at its first step in the second functional, once it is predicted to gain under 4 meV more in the first or 8 meV in the second, and that gain is counted. One that runs out of steps may have up to 50 meV left. The size correction (after Kumagai and Oba) uses a static permittivity of 10.0 to 11.5 by axis.", "A limit is the Fermi level at which the first of these native defects costs nothing, and says nothing of whether a dopant dissolves or is shallow.", "The remaining notes are on the crystal's structure and ground state.", "The gap in r²SCAN is typically 20 to 30% too narrow, by our tests.", "With spin–orbit coupling a gap in r²SCAN is usually too narrow, so it needn't be nearer the real one than the gap without."], "caution": "The crystal's structure or ground state is in some doubt; see the notes after the results.", "values": {"host_band_gap_eV": 2.41, "p_type_limit_above_valence_band_eV": 0.81, "n_type_limit_below_conduction_band_eV": 0.11, "growth_for_these_limits": "the best for each doping"}, "structure": {"cell": {"a": 5.811, "c": 10.819}, "sites": [["Hg", "2a", 0, 0, 0], ["Al", "2b", 0, 0, 0.5], ["Al", "2c", 0, 0.5, 0.25], ["Se", "8g", 0.2279, 0.2307, 0.6377]], "relaxed_in": "r²SCAN", "starting_structure": "a measured one from the Crystallography Open Database"}, "ground_state": {"method": "r²SCAN", "program": "our DFT code", "energy_above_hull_meV_per_atom": 0, "magnetic_order": "none"}, "notes_on_the_results": {"notes": ["Aligned by the mean electrostatic potential, HSE06's valence-band top lies 0.31 eV below r²SCAN's, and its conduction-band bottom 0.17 eV above r²SCAN's, whose gap is 1.93 eV with the supercell's settings. These values leave out spin–orbit coupling, which narrows the ground state's gap by 0.12 eV. The chemical potentials are bounded by the crystal's competing phases, calculated in our DFT code with r²SCAN at 0 K. Any lower form of its own formula is ignored.", "p-type limit: 0.81 eV, counted from the valence-band top into the gap. With the Fermi level there, interstitial Hg (2+) and Al on Hg (+) cost nothing. This is in the growth that favours p-type doping most, with chemical potentials, counted from the elements at 0 K, of −0.56 eV for Hg, −2.62 eV for Al and 0.00 eV for Se, in equilibrium with elemental Se.", "In that growth, with the Fermi level at the valence-band top, the formation energies, in the order in which the donors would pin it, are −1.61 eV for interstitial Hg (2+), −0.81 eV for Al on Hg (+), −1.66 eV for interstitial Al (3+), −0.42 eV for Se on Al (3+), 0.22 eV for Se on Hg (2+), 0.36 eV for the Se vacancy (2+), 0.38 eV for Hg on Se (2+), 0.41 eV for Se on Al (2+, spin 1/2), 1.31 eV for Al on Se (5+), 0.42 eV for Se on Al (+), 1.48 eV for Al on Se (3+), 2.15 eV for Al on Se (4+, spin 1/2), 0.54 eV for Se on Hg (+, spin 1/2), 3.65 eV for Al on Se (2+, spin 1/2), 1.87 eV for Hg on Se (+, spin 1/2) and 4.91 eV for Al on Se (+). Where a defect costs more at a greater charge, by these energies it never takes that charge with the Fermi level in the gap. Interstitial Hg (2+) has 4 Se at 2.64 Å.", "n-type limit: 0.11 eV, counted from the conduction-band bottom into the gap. With the Fermi level there, the Hg vacancy (2−) and Hg on Al (−) cost nothing. The mean of this limit and that from DD-RSH-CAM's edge is too near zero to tell whether n-type doping is hindered. This is in the growth that favours n-type doping most, with chemical potentials, counted from the elements at 0 K, of 0.00 eV for Hg, −1.71 eV for Al and −0.59 eV for Se, in equilibrium with elemental Hg.", "In that growth, with the Fermi level at the conduction-band bottom, the formation energies, in the order in which the acceptors would pin it, are −0.23 eV for the Hg vacancy (2−), −0.11 eV for Hg on Al (−), 0.66 eV for the Al vacancy (3−), 1.27 eV for the Al vacancy (2−, spin 1/2), 1.04 eV for the Hg vacancy (−, spin 1/2), 2.15 eV for the Se vacancy (2−), 5.26 eV for Hg on Se (4−), 3.98 eV for Hg on Se (3−, spin 1/2), 2.77 eV for interstitial Se (2−), 2.89 eV for Hg on Se (2−), 2.15 eV for the Se vacancy (−, spin 1/2), 2.60 eV for Hg on Se (−, spin 1/2), 3.01 eV for interstitial Se (−, spin 1/2) and 4.16 eV for Al on Se (−). Where a defect costs more at a greater charge, by these energies it never takes that charge with the Fermi level in the gap. Around the Hg vacancy (2−), its 4 nearest Se (at first 2.68 Å away) move about 0.2 Å inwards.", "HSE06 often falls short in a gap this wide. DD-RSH-CAM, a hybrid whose exact exchange follows the crystal's screening in r²SCAN, puts the band edges 2.9 eV apart, by our DFT code and without spin–orbit coupling. With its edges in place of HSE06's, the same defects would give a p-type limit of 1.00 eV and an n-type limit of 0.41 eV. In our tests on four oxides and nitrides, published n-type limits lay within about 0.2 eV of DD-RSH-CAM's, and three p-type ones between the two hybrids'.", "Se on Hg (4+), Se on Hg (3+), Hg on Se (4+) and Hg on Se (3+) are left out, since each doesn't hold that charge here, and takes electrons from the valence band or from distant atoms. Al on Se (3−) is left out, since it doesn't hold that charge here, and gives electrons to the conduction band or to distant atoms. Whether a defect holds a charge was tested only in PBEsol or r²SCAN, so a state that is left out might be held with the Fermi level between r²SCAN's band edge and HSE06's. The n-type limit lies beyond r²SCAN's own band edge, so such a state could pin the Fermi level sooner. A hole or an electron in a wide orbital that is made of a band's own states is taken to move with that band's edge from r²SCAN to HSE06. The formation energies above include that change, which is 0.31 eV for Se on Al (2+, spin 1/2), 0.34 eV for Hg on Se (4−) and 0.17 eV for Hg on Se (3−, spin 1/2).", "The remaining notes are on the crystal's structure and ground state.", "Learned potentials relaxed some other structures of this formula and put them higher, and DFT didn't calculate them, so one may still be lower."]}, "run_times": {"this_property": ["Our DFT code, r²SCAN single point (7 atoms, 4×4×4 k-mesh): 8 s on 4 vCPUs (Intel Xeon).", "Our DFT code, HSE06 single point with band energies (7 atoms, 4×4×4 k-mesh, bands at 1 k-point): 36 s on 16 vCPUs (Intel Xeon).", "Our DFT code, r²SCAN single point with band energies (7 atoms, 5×5×5 k-mesh, bands at 4 k-points): 9 s on 4 vCPUs (Intel Xeon).", "Our DFT code, r²SCAN DFPT Γ-point phonons, permittivity and Born charges with their ground state (7 atoms, 75 k-points, 7×7×7 k-mesh for the density and further k-points of its own for the field's response): 49 s on 16 vCPUs (AMD EPYC).", "pydefect, finite-size charge corrections, 84 runs: 2 to 3 s each on 4 vCPUs, summing to 2.9 min.", "Our DFT code, r²SCAN DFPT permittivity and Born charges with their ground state (7 atoms, 75 k-points, 7×7×7 k-mesh for the density and further k-points of its own for the field's response): 35 s on 16 vCPUs (AMD EPYC).", "Our DFT code, RPA@r²SCAN dielectric matrix at one q-point with its ground state (7 atoms, 4 k-points, 762 empty bands, 150 eV screening cutoff): 10 s on 16 vCPUs (Intel Xeon).", "Our DFT code, DD-RSH-CAM single point (7 atoms, 4×4×4 k-mesh): 27 s on 16 vCPUs (Intel Xeon).", "Our DFT code, DD-RSH-CAM's screened stand-in single point with band energies (7 atoms, 4×4×4 k-mesh, bands at 1 k-point): 48 s on 16 vCPUs (Intel Xeon).", "Its runs, timed or not, include those on the perfect crystal, and any on an element, but not those behind its hull of competing phases."]}}